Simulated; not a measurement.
{"formula": "Cs3Cd2SnCl9", "space_group": "P-3m1", "property": "orbital make-up of the electronic states", "method": {"name": "r²SCAN+rVV10, with Löwdin's projections of the states", "program": "our DFT code", "known_error": "In our tests on 61 crystals, our DFT code and VASP agreed within 0.05 eV on a centre and 1 point on a share nine times in ten, but another choice of orbitals often changes a share by 10 to 60% of itself, and typically moves a centre by 0.1 eV, or by 0.3 for an early metal's d and 0.7 for a metal's p."}, "notes": ["Our DFT code projects the states on free atoms' orbitals, made orthogonal by Löwdin's method, and our own script averages over energy, so counts and shares are approximate.", "A shell's centre is the mean energy of the middle 80% of its filled states, over all its element's atoms, and its marks are the means around their 10% and 90% points. Its count includes its share of the bonds, so a formally empty shell has one too.", "In our tests against measurement (in arXiv:1505.05245 and arXiv:2007.11150), r²SCAN put the d states of Zn and Cd 1.6 to 3.2 eV too high.", "Energies are from the valence-band top, and states are counted down to −17 eV. A shell may have gaps between its marks, so its centre is a mean and needn't be a level. Weight in a distant band can pull a mark far out, and the centre too.", "The shares of the highest filled and the lowest empty state are means over any states that are degenerate with them. Those within 0.3 eV can differ, since a flatter band nearby can outweigh that state.", "The empty d shell of Cs isn't projected on, so the other atoms' shares take in part of that weight.", "These states are calculated without spin–orbit coupling, which would split Cs 5p and Sn 5p.", "The remaining notes are on the crystal's structure and ground state.", "The gap of a halide in r²SCAN+rVV10 is typically 25 to 35% too narrow, by our tests."], "caution": "Some of these results are doubtful; see the notes after them.", "values": {"filled_shells": {"Cs 5p": {"electrons_per_atom": 6.0, "centre_eV": -7.64, "lower_mark_eV": -7.7, "upper_mark_eV": -7.6}, "Cd 4d": {"electrons_per_atom": 10.0, "centre_eV": -8.18, "lower_mark_eV": -8.5, "upper_mark_eV": -7.5}, "Sn 5s": {"electrons_per_atom": 1.9, "centre_eV": -4.71, "lower_mark_eV": -9.0, "upper_mark_eV": -0.3}, "Sn 5p": {"electrons_per_atom": 1.4, "centre_eV": null, "lower_mark_eV": null, "upper_mark_eV": -2.8}, "Cl 3p": {"electrons_per_atom": 5.7, "centre_eV": -2.83, "lower_mark_eV": -4.9, "upper_mark_eV": -2.0}}, "shares_within_0.3_eV_of_the_valence_band_top_percent": {"Cl 3p": 60, "Sn 5s": 34, "Cd 4d": 2, "the rest": 4}, "shares_within_0.3_eV_of_the_conduction_band_bottom_percent": {"Sn 5p": 21, "Cl 3p": 8, "the rest": 70}, "shares_of_the_highest_filled_state_percent": {"Cl 3p": 62, "Sn 5s": 33, "Cd 4d": 3, "the rest": 2}, "shares_of_the_lowest_empty_state_percent": {"Sn 5p": 22, "Cl 3p": 5, "the rest": 73}}, "structure": {"cell": {"a": 7.512, "c": 9.222}, "sites": [["Cs", "1a", 0, 0, 0], ["Cs", "2d", "1/3", "2/3", 0.331], ["Cd", "2d", "1/3", "2/3", 0.8415], ["Sn", "1b", 0, 0, 0.5], ["Cl", "3e", 0.5, 0, 0], ["Cl", "6i", 0.1717, 0.8283, 0.6747]], "relaxed_in": "r²SCAN+rVV10", "starting_structure": "a calculated one from the Alexandria database"}, "ground_state": {"method": "r²SCAN+rVV10", "program": "our DFT code", "energy_above_hull_meV_per_atom": 6, "magnetic_order": "none"}, "notes_on_the_results": {"notes": ["Part of Sn 5p lies far down, among the s bands, which pull its lower mark down to −15.3 eV, and can pull its centre too, which comes out at −6.25 eV, so neither is given as a value.", "The highest energy at which Cs 5p holds most of the states is −7.54 eV, and the next band begins 0.10 eV above that.", "The rest of the states lies in shells that aren't named, such as most elements' outer s, or in no orbital, as between the atoms. At the conduction-band bottom it is so large that the named shells are a poor description. Most metals' empty p shells aren't projected on, so their neighbours' counts and shares take in part of that weight."]}, "run_times": {"this_property": ["Our DFT code, r²SCAN+rVV10 single point with density of states (15 atoms, 48 k-points, 486-point k-mesh for the density of states): 34 s on 16 vCPUs (Intel Xeon)."]}}